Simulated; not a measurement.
{"what": "The passage of one Sr atom through monolayer 1H-MoS₂ with Nb in place of one Mo.", "series": ["Metals through monolayer 1H-MoS₂ with Nb in place of one Mo (the metal changes)", "Sr through openings in monolayer 1H-MoS₂ (the opening changes)"], "method": "Plane-wave PAW DFT in our DFT code, with a smooth cutoff about 450 eV, Gaussian smearing of 0.01 eV, a dipole correction and a search for lower electronic states at each minimum and top. Structures, and every value that names no other method, are from r²SCAN+rVV10 on Γ alone, at its own lattice constant. The values of HSE06+rVV10, rev-vdW-DF2, RPBE are single points at those structures, and not their own minima or saddles. HSE06's rVV10 has our DFT code's own fitted damping. RPBE has no dispersion. Each value under energies includes the change that r²SCAN+rVV10 gave on a Γ-centred 3×3 k-mesh. The periodic cell is neutral, with one guest, and the sheet free-standing, with no substrate, metal film or field. Energies are static, with no zero-point or thermal terms, and with collinear spin and no spin–orbit coupling.", "search": "The learned potential PET-MAD-S 1.6 proposed the structures: it dropped the atom on up to ten spots of each face (or of one, where they're alike) and put it at 16 random places in the sheet, all within 2.4 Å of the defect's middle, and relaxed 11 ways through, of which 3 had their minima relaxed in DFT. The minima and tops given here were then relaxed in r²SCAN+rVV10, with every atom free and the cell fixed, the tops by a climbing elastic band. The atom was also dropped into the widest channel in r²SCAN+rVV10 itself. The path is the lowest over all those hops, which may be joined through copies by symmetry. Hops that looked far lower than the highest weren't climbed. No path was tried on which the atom stays behind in place of one of the sheet's, so a lower route may exist. The landings and the path were chosen on the coarser k-mesh. In choosing the deepest minimum, one more within 0.15 eV of the lowest was also compared on the finer one.", "lab_check": "The barriers are unchecked, as we found no measured one for a metal's passage through a known opening. Against related measurements, mostly on supported sheets or bulk crystals, r²SCAN+rVV10 missed two of our marks. Taking a top under the free atom's energy plus 0.3 eV as passable, it gave 4 of 5 reported outcomes (3 of them inferred with DFT's help), but not the only one that was blocked, Au at bilayer silica. For K on graphene it gave a binding 46% (0.46 eV) stronger, and a height just over 7% lower, than those on graphite, against marks of 25% and 7%. It met our marks on 6 bond lengths in graphene's holes (1.2% off on average; 4 are EXAFS fits of N-doped carbon powders) and on adatoms' sites and magnetism (5 of 6 right, but not Co's site).", "known_errors": "The search can miss a lower path or minimum. A second one, with other random starts and twice the effort, moved 5 of 58 random cases' barriers by over 0.1 eV: one down by 0.4 eV (53%), and four up by 8 to 14%. Another learned potential led DFT to a barrier over 0.1 eV lower in 2 of 27 (by 4 to 5%), and to such a deeper minimum in 1 of 28 (by 7% of its binding). Cells about twice as large moved 10 barriers by 0.05 eV on average (1.5% of their mean, but 45% of the smallest), and their binding energies by up to 7%, though the cases that depend most on the k-mesh weren't among them. In 4 cases VASP, on the same structures, differed by up to 0.02 eV in the barrier (at most 8%) and up to 0.13 eV in the binding energy (29% of that one).", "definitions": "A minimum counts if the guest has pulled none of the sheet's atoms from its place and lies within 3.2 Å of the defect's axis, or else only where no other was found. A landing is the lowest such one that an atom dropped from that side relaxed into, which can lie within the sheet, or at which the proposed paths stopped at over 2.1 Å from the middle on that side, if the way from there has the same top. A barrier is the path's top over that landing, so it leaves out the energy to get away again afterwards. The binding energy is the free atom's and the empty sheet's, less that of the deepest minimum that counts, which needn't lie on the path. A height is over the sheet's middle plane, as that lies about the atom. The solid metal is fcc Sr.", "empty_sheet": {"cell": "Mo26S54Nb1", "unstrained_lattice_constant_A": 3.172, "faces_are_alike": true, "widest_straight_channel_radius_to_the_nuclei_A": 1.82, "cell_moment_muB": {"r²SCAN+rVV10": 1.0, "HSE06+rVV10": 1.0, "rev-vdW-DF2": 1.0, "RPBE": 1.0}, "highest_filled_and_lowest_empty_level_from_the_upper_vacuum_eV": {"r²SCAN+rVV10": [-6.12, -5.98], "HSE06+rVV10": [-6.37, -6.03]}, "about": "This is the lowest form that was found from starts near the plain cut. One whose atoms have hopped to other sites could be lower.", "largest_move_as_the_opening_relaxed_A": 0.05}, "free_atom_moment_muB": {"r²SCAN+rVV10": 0.0, "HSE06+rVV10": 0.0, "rev-vdW-DF2": 0.0, "RPBE": 0.0}, "energies": {"barrier_from_above_eV": {"r²SCAN+rVV10": 9.57, "HSE06+rVV10": 9.09, "rev-vdW-DF2": 9.21, "RPBE": 9.62}, "binding_energy_eV": {"r²SCAN+rVV10": 3.67, "HSE06+rVV10": 3.64, "rev-vdW-DF2": 3.09, "RPBE": 2.5}, "top_over_the_free_atom_eV": {"r²SCAN+rVV10": 5.9, "HSE06+rVV10": 5.44, "rev-vdW-DF2": 6.12, "RPBE": 7.12}, "deepest_minimum_over_the_solid_metal_eV": {"r²SCAN+rVV10": -1.69}, "top_over_the_solid_metal_eV": {"r²SCAN+rVV10": 7.88}, "deepest_minimum_over_an_adatom_on_the_perfect_sheet_eV": {"r²SCAN+rVV10": -1.91, "HSE06+rVV10": -2.06, "rev-vdW-DF2": -1.79, "RPBE": -1.8}, "top_over_an_adatom_on_the_perfect_sheet_eV": {"r²SCAN+rVV10": 7.66, "HSE06+rVV10": 7.02, "rev-vdW-DF2": 7.42, "RPBE": 7.82}}, "agreement": {"barrier_from_above": "The 4 functionals span 0.53 eV (6% of r²SCAN+rVV10's value), and agree on the sign.", "binding_energy": "The 4 functionals span 1.17 eV (32% of r²SCAN+rVV10's value), and agree on the sign.", "top_over_the_free_atom": "The 4 functionals span 1.68 eV (28% of r²SCAN+rVV10's value), and agree on the sign."}, "rates": {"about": "log₁₀ of the passages a second of an atom at the upper landing, by Arrhenius's law with an assumed, and not calculated, attempt frequency of 10¹³ per second. It leaves out getting away on the far side, and the atom's leaving by easier ways.", "at_100_C": {"r²SCAN+rVV10": -116.3, "HSE06+rVV10": -109.8, "rev-vdW-DF2": -111.4, "RPBE": -116.9, "spread_in_decades": 7.2}, "at_400_C": {"r²SCAN+rVV10": -58.6, "HSE06+rVV10": -55.1, "rev-vdW-DF2": -56.0, "RPBE": -59.0, "spread_in_decades": 4.0}}, "landing_from_above": {"height_A": 3.56, "nearest_neighbours_A": {"S": [2.77, 2.77, 2.77], "Nb": [3.56]}, "guest_hirshfeld_moment_muB": 0.0, "guest_bader_charge_e": 1.58, "largest_move_of_a_sheet_atom_A": 0.04, "cell_moment_muB": {"r²SCAN+rVV10": 1.0, "HSE06+rVV10": 1.0, "rev-vdW-DF2": 1.0, "RPBE": 0.79}, "about_the_moments": "On the finer k-mesh r²SCAN+rVV10 gives the cell 0.56 μB, so these moments, and the splitting of any levels, come partly from the coarser one.", "highest_filled_and_lowest_empty_level_from_the_upper_vacuum_eV": {"r²SCAN+rVV10": [-3.05, -2.91], "HSE06+rVV10": [-3.15, -2.87]}}, "top_of_the_path": {"height_A": -0.0, "nearest_neighbours_A": {"Mo": [2.36, 2.91, 3.33, 3.39], "S": [2.55, 2.55, 2.96, 2.96, 2.99, 2.99], "Nb": [2.92]}, "guest_hirshfeld_moment_muB": 0.06, "guest_bader_charge_e": 1.19, "sheet_bonds_opened": ["Mo–Nb from 3.20 to 5.04 Å", "Mo–S from 2.40 to 4.54 Å", "Mo–S from 2.40 to 4.54 Å"], "sheet_bonds_made": ["Mo–S from 3.96 to 2.45 Å", "Mo–S from 3.96 to 2.45 Å"], "largest_move_of_a_sheet_atom_A": 1.68, "cell_moment_muB": {"r²SCAN+rVV10": 1.0, "HSE06+rVV10": 1.0, "rev-vdW-DF2": 1.0, "RPBE": 1.0}, "highest_filled_and_lowest_empty_level_from_the_upper_vacuum_eV": {"r²SCAN+rVV10": [-5.63, -5.15], "HSE06+rVV10": [-5.95, -5.02]}, "energy_of_bending_the_sheet_alone_eV": 8.16}, "path": {"about": "From above to below, in r²SCAN+rVV10, without the finer mesh. Energies count from the landing from above, and the images' include the smearing's entropy.", "steps": [{"minimum_eV": 0.0, "height_A": 3.56, "nearest_neighbours_A": {"S": [2.77, 2.77, 2.77], "Nb": [3.56]}}, {"hop": "climbed", "top_eV": 9.63, "images_height_A": [3.56, 3.55, 3.32, 1.82, -0.0, -1.75, -3.32, -3.52, -3.56], "images_eV": [0.0, 0.29, 1.32, 7.33, 9.63, 7.47, 1.3, 0.25, 0.0], "images_cell_moment_muB": [1.0, 1.0, 1.0, 1.0, 1.0, 1.0, 1.0, 1.0, 1.0]}, {"minimum_eV": 0.0, "height_A": -3.56, "nearest_neighbours_A": {"S": [2.77, 2.77, 2.77], "Nb": [3.56]}}], "crosses_this_far_from_the_axis_A": 2.6, "higher_paths_tops_eV": [9.87, 9.94]}, "structures": {"about": "Cartesian positions in Å, from r²SCAN+rVV10, of the guest and of 24 of the sheet's atoms about its way.", "cell": [[14.276, 8.242, 0.0], [-14.276, 8.242, 0.0], [0.0, 0.0, 17.0]], "empty": ["Mo 3.20 -0.01 0.00", "S -3.17 1.83 1.55", "S -3.17 1.83 -1.55", "Nb 0.00 0.00 0.00", "S 1.63 -0.94 1.56", "S 1.63 -0.94 -1.56", "Mo -1.59 2.78 0.00", "S 0.00 1.88 1.56", "S 0.00 1.88 -1.56", "Mo 1.59 2.78 0.00", "Mo 0.00 -5.49 0.00", "Mo -1.61 -2.77 0.00", "S 0.00 -3.66 1.55", "S 0.00 -3.66 -1.55", "Mo 1.61 -2.77 0.00", "S 3.19 -3.68 1.55", "Mo -4.78 -2.76 0.00", "S -3.19 -3.68 1.55", "S -3.19 -3.68 -1.55", "S -4.78 -0.92 1.55", "S -4.78 -0.92 -1.55", "Mo -3.20 -0.01 0.00", "S -1.63 -0.94 1.56", "S -1.63 -0.94 -1.56"], "landing_from_above": ["Sr 0.00 0.00 3.57", "Mo 3.21 0.01 0.01", "S -3.19 1.84 1.56", "S -3.18 1.84 -1.55", "Nb 0.00 0.00 0.01", "S 1.66 -0.96 1.57", "S 1.62 -0.94 -1.55", "Mo -1.62 2.77 0.01", "S 0.00 1.92 1.57", "S 0.00 1.87 -1.55", "Mo 1.62 2.77 0.01", "Mo 0.00 -5.51 0.01", "Mo -1.59 -2.79 0.01", "S 0.00 -3.69 1.56", "S 0.00 -3.68 -1.55", "Mo 1.59 -2.79 0.01", "S 3.19 -3.69 1.55", "Mo -4.76 -2.75 0.00", "S -3.19 -3.69 1.55", "S -3.18 -3.68 -1.56", "S -4.79 -0.92 1.55", "S -4.77 -0.91 -1.56", "Mo -3.21 0.01 0.01", "S -1.66 -0.96 1.57", "S -1.62 -0.94 -1.55"], "top_of_the_path": ["Sr -1.60 -2.08 0.00", "Mo 3.14 -0.01 0.00", "S -3.21 2.08 1.58", "S -3.21 2.08 -1.58", "Nb 0.03 0.34 0.00", "S 1.53 -0.93 1.54", "S 1.53 -0.93 -1.54", "Mo -1.60 2.96 0.00", "S 0.02 2.13 1.60", "S 0.02 2.13 -1.60", "Mo 1.60 2.89 0.00", "Mo 0.44 -5.77 0.00", "Mo -1.57 -4.44 0.00", "S 0.20 -3.89 1.57", "S 0.20 -3.89 -1.57", "Mo 1.71 -2.82 0.00", "S 3.26 -3.72 1.57", "Mo -4.85 -2.77 0.00", "S -3.36 -3.87 1.57", "S -3.36 -3.87 -1.57", "S -4.70 -0.89 1.53", "S -4.70 -0.89 -1.53", "Mo -3.24 0.32 0.00", "S -1.62 -0.27 1.80", "S -1.62 -0.27 -1.80"]}, "run_times": ["relaxation with r²SCAN+rVV10 in our DFT code (3 atoms): 6 s on 8 vCPUs (AMD EPYC).", "starting structures, relaxed by the learned potential PET-MAD-S 1.6 (81 atoms): 45 s on 4 vCPUs (AMD EPYC).", "r²SCAN+rVV10 relaxations in our DFT code, with searches for lower electronic states, 11 runs (81 to 82 atoms): 160 to 776 s each on 16 vCPUs (AMD EPYC, Intel Xeon).", "a search for resting places and paths, by the learned potential PET-MAD-S 1.6 (82 atoms): 1,666 s on 8 vCPUs (AMD EPYC).", "r²SCAN+rVV10 climbing elastic band in our DFT code, with a search for lower electronic states at its top, 3 runs (82 atoms): 2,245 to 3,347 s each on 16 vCPUs (Intel Xeon).", "single points in our DFT code, with searches for lower electronic states, by r²SCAN+rVV10, rev-vdW-DF2, RPBE, 5 runs (1 to 82 atoms): 79 to 1,979 s each on 16 vCPUs (AMD EPYC, AMD EPYC 9755, Intel Xeon).", "HSE06+rVV10 single point in our DFT code, started from r²SCAN+rVV10's, with searches for lower electronic states, 2 runs (82 atoms): 34 to 53 s each on one H100.", "single points in our DFT code, with searches for lower electronic states, by r²SCAN+rVV10 (81 atoms): 464 s on 16 vCPUs (Intel Xeon).", "HSE06+rVV10 single point in our DFT code, started from r²SCAN+rVV10's, with searches for lower electronic states, 2 runs (1 to 81 atoms): 13 to 78 s each on one H200.", "r²SCAN+rVV10 relaxation of the solid metal in our DFT code (1 atoms): 110 s on 8 vCPUs (AMD EPYC)."]}